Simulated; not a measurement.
{"formula": "Ca2Au4Zn3In", "space_group": "P-4m2", "property": "Mössbauer parameters", "of": {"nucleus": "197Au"}, "method": {"name": "r²SCAN", "program": "dft", "known_error": "Those of linear gold(I) were 11 to 38% too small, and those of square-planar gold(III) up to 1.9 mm/s off, most of all where the measured one is near zero."}, "notes": ["Spin–orbit coupling is left out, which can move the gradients at and beside Au and In. In our tests it moved some heavy elements' by next to nothing, and Bi's in Bi₂Se₃ by over half.", "The line was fitted to shifts from −1.47 to +2.45 mm/s, so one outside that range may be further off."], "values": {"sites": {"Au1": {"isomer_shift_mm_per_s": null, "quadrupole_splitting_mm_per_s": 0.94, "Vzz_1e21_V_per_m2": 8.88, "asymmetry": 0, "Vzz_axis": "along c"}, "Au2": {"isomer_shift_mm_per_s": null, "quadrupole_splitting_mm_per_s": 0.88, "Vzz_1e21_V_per_m2": 8.3, "asymmetry": 0, "Vzz_axis": "along c"}, "Au3": {"isomer_shift_mm_per_s": null, "quadrupole_splitting_mm_per_s": -1.6, "Vzz_1e21_V_per_m2": -14.4, "asymmetry": 0.52, "Vzz_axis": "along c (towards a neighbouring Zn)"}}}, "structure": {"cell": {"a": 4.263, "c": 11.436}, "sites": [["Ca", "2g", 0, 0.5, 0.2418], ["Au", "1a", 0, 0, 0], ["Au", "1b", 0.5, 0.5, 0], ["Au", "2g", 0, 0.5, 0.6524], ["Zn", "1c", 0.5, 0.5, 0.5], ["Zn", "2g", 0, 0.5, 0.8708], ["In", "1d", 0, 0, 0.5]], "relaxed_in": "r²SCAN", "starting_structure": "a calculated one from the Alexandria database"}, "ground_state": {"method": "r²SCAN", "program": "dft", "energy_above_hull_meV_per_atom": 34, "magnetic_order": "none"}, "notes_on_the_results": {"notes": ["The parameters are for atoms at rest. Velocities are for the γ ray of 77.3 keV. The splitting has the sign of eQVzz, for the ground level's tabulated quadrupole moment Q of +547 mb (Stone, IAEA, INDC(NDS)-0833, 2021). A site's number counts its element's sites in the structure's order.", "At Au1 the isomer shift comes out as +3.63 mm/s.", "At Au2 the isomer shift comes out as +3.62 mm/s.", "At Au3 the isomer shift comes out as +4.94 mm/s.", "By Löwdin's projections in the DFT code, Au1's d orbitals hold 9.77 electrons, and dxy + dx²−y² − (dxz + dyz)/2 − dz² is 0.00, with z along the axis of Vzz; Au2's d orbitals hold 9.77 electrons, and dxy + dx²−y² − (dxz + dyz)/2 − dz² is 0.00, with z along the axis of Vzz; Au3's d orbitals hold 9.70 electrons, and dxy + dx²−y² − (dxz + dyz)/2 − dz² is +0.01, with z along the axis of Vzz. These counts move charge from anions to cations, so they compare only between sites with like neighbours, and to about 0.03 electron. A positive imbalance makes Vzz more positive, but uneven p orbitals, which aren't counted, often outweigh it.", "The isomer shift is against a source in Pt, from the density at the nucleus by a straight line that is fitted to the measured shifts of 12 sites. It misses those by nearly a fifth of their range, so the shift isn't given as a value."]}, "run_times": {"this_property": ["r²SCAN single point with electric field gradients (10 atoms, 1,960 k-points): 3.0 min on 4 vCPUs (Intel Xeon).", "r²SCAN single point with electric field gradients on a coarser k-mesh as a check (10 atoms, 968 k-points): 83 s on 4 vCPUs (Intel Xeon).", "r²SCAN single point (10 atoms, 384 k-points): 51 s on 4 vCPUs (AMD EPYC).", "Together these used 21 vCPU-minutes."]}}